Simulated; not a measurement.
{"formula": "HoN", "space_group": "Fm-3m", "property": "relaxed structure and ground state", "method": {"name": "optB88-vdW", "program": "VASP 6.6.1", "in_general": "The crystal is relaxed with density functional theory in VASP, a plane-wave PAW code, using optB88-vdW, a nonlocal van der Waals functional, with spin. DFT starts from a learned potential's guess (PET-MAD or PET-OMat) where that lies near the starting structure, and from the starting structure too where the guess goes far. A few collinear magnetic orders are tried wherever a moment survives, and the relaxation keeps the starting symmetry unless such an order lowers it. All this is at 0 K, for perfectly ordered crystals, without zero-point energy, spin–orbit coupling or a Hubbard U. VASP gives the energies, forces and stresses, and our own optimiser moves the atoms and the cell, with the stress corrected for the finite cutoff.", "caveats": ["Holding 4f in the core can leave false steps in formation energy against La and Lu, which keep it in the valence. We haven't measured them in optB88-vdW. A frozen 4f shell overstates the lanthanides' contraction. In our r²SCAN tests against measured cells, insulators' volumes were typically 2% too large with Pr or Nd and 1 to 2% too small with Dy to Tm, against 0.5% too large with Y, La or Lu.", "Our PAW files hold the 4f electrons of Ho in the core, as those of a trivalent ion, so its 4f moments and levels are left out unless a method treats that shell by name."]}, "notes": ["Ho is calculated as trivalent, with its 4f electrons held in the core, so their moment and levels are left out.", "Holding 4f in the core can leave false steps in formation energy against La and Lu, which keep it in the valence. We haven't measured them in optB88-vdW. A frozen 4f shell overstates the lanthanides' contraction. In our r²SCAN tests against measured cells, insulators' volumes were typically 2% too large with Pr or Nd and 1 to 2% too small with Dy to Tm, against 0.5% too large with Y, La or Lu."], "structure": {"cell": {"a": 4.868}, "sites": [["Ho", "4a", 0, 0, 0], ["N", "4b", 0.5, 0.5, 0.5]], "relaxed_in": "optB88-vdW", "starting_structure": "a measured one from the Crystallography Open Database", "before_relaxation": {"space_group": "Fm-3m", "cell": {"a": 4.87}, "sites": [["Ho", "4a", 0, 0, 0], ["N", "4b", 0.5, 0.5, 0.5]]}}, "values": {"volume_Å3_per_atom": 14.42, "density_g_per_cm3": 10.31, "formation_energy_eV_per_atom": -1.989, "band_gap_eV": 0.12, "least_direct_gap_eV": 0.5, "magnetic_order_without_4f_moments": "none"}, "measured": ["Measured at an unlisted temperature: a = 4.870 Å (Child et al., Physical Review 131, 922, 1963; COD 1537714). The relaxed volume is 0.1% smaller."], "notes_on_the_results": {"notes": ["Relaxed HoN: space group Fm-3m, 2 atoms in the primitive cell, 14.42 Å³ per atom, 10.31 g/cm³", "Neighbours: Ho has 6 N at 2.43 Å and 12 Ho at 3.44 Å [HoN₆ octahedron]. N has 6 Ho at 2.43 Å.", "Formation energy: −1.989 eV per atom, from hcp Ho (space group P6_3/mmc) and N₂ molecules.", "Magnetism: no moments survive from a start with parallel spins. Ho's 4f moment is left out, since its 4f electrons are held in the core.", "Band gap (optB88-vdW): 0.12 eV, indirect, from Γ to X. The least direct gap is 0.50 eV, at X."]}, "run_times": {"this_calculation": ["VASP, optB88-vdW single point, 3 runs (2 atoms): from 8 s (6×6×6 k-mesh, spin-polarised, light settings) to 13 s (12×12×12 k-mesh) on 16 vCPUs, summing to 33 s.", "The learned potential PET-OMat, finite-difference Hessian to precondition DFT's relaxation (2 atoms): 8 s on 4 vCPUs (AMD EPYC).", "VASP, optB88-vdW relaxation (2 atoms, 7×7×7 k-mesh, 3 steps): 15 s on 16 vCPUs (Intel Xeon).", "VASP, optB88-vdW single point with band energies (2 atoms, 9×9×9 k-mesh, bands at 151 k-points): 14 s on 16 vCPUs (AMD EPYC).", "Together these used 17 vCPU-minutes."]}}